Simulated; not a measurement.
{"formula": "MnNi4Pt", "space_group": "Cmmm", "property": "Bader charges", "method": {"name": "r²SCAN, with Bader's analysis of the density", "program": "our DFT code", "known_error": "In our tests on over 100 crystals, our DFT code's and VASP's mean charges of an element differed by 0.01 e in the median, and by about 0.3 e at most, in perchlorates, where our DFT code's match a calculation with all the electrons."}, "notes": ["A Bader charge is not an oxidation state: in a salt it's usually smaller, and in an alloy it also counts how the atoms share the space.", "Our own script averages the atoms' charges, and gives any maximum of the density on a bond between two like atoms of a non-metal or metalloid to those atoms.", "Electrons between the atoms, as in an electride, count as an atom's unless the density has a maximum there.", "The values leave out spin–orbit coupling.", "The remaining notes are on the crystal's structure and ground state.", "r²SCAN can give a metal moments that are too large, or that the real one lacks, and can choose the wrong order."], "structure": {"cell": {"a": 3.64, "b": 10.742, "c": 3.654}, "sites": [["Mn", "2a", 0, 0, 0], ["Ni", "4i", 0, 0.3275, 0], ["Ni", "4j", 0, 0.1745, 0.5], ["Pt", "2c", 0.5, 0, 0.5]], "relaxed_in": "r²SCAN", "starting_structure": "a calculated one from the Alexandria database"}, "values": {"mean_charges_e": {"Mn": 0.88, "Ni": 0.01, "Pt": -0.94}, "mean_basin_volumes_Å3": {"Mn": 9.7, "Ni": 11.0, "Pt": 17.7}}, "ground_state": {"method": "r²SCAN", "program": "our DFT code", "energy_above_hull_meV_per_atom": 39, "magnetic_order": "ferromagnetic"}, "run_times": {"this_property": ["Our DFT code, r²SCAN single point with Bader charges (6 atoms, 1,200 k-points, spin-polarised): 1.8 min on 4 vCPUs (AMD EPYC)."]}}